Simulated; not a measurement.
{"defect": "a dangling bond on Si, backed by three O", "passivant": "F", "place": "4.8 Å into the amorphous SiO₂ from interface 2, Si(111) under SiO₂", "stack": "SiO₂ on Si(111)", "series": ["one dangling bond's passivants (at H151, a dangling bond on Si, backed by three O) in a stack of SiO₂ on Si(111), by the passivant", "F on the dangling bonds in a stack of SiO₂ on Si(111)"], "model": "The clean cell has 273 atoms and is 11.5 × 13.3 Å in the plane. It repeats 18 Å of Si and 12 Å of amorphous SiO₂, with no vacuum. In the plane the Si has r²SCAN's lattice constant (a = 5.444 Å). The film is one small, fully bonded network of about 2.3 g/cm³, which stands in for the glass. The channel's atoms with one, two and three bonds to O number 10, 1 and 0 at interface 1, and 10, 0 and 0 at interface 2. The cell is one of 48 networks that were annealed by switching bonds under a model of springs, with six H atoms on chosen sorts of site. The learned potential PET-MAD relaxed the lowest, and r²SCAN chose among eight for a low energy, a clean gap, a small field in the channel and a usual density. The cell was aged until 47 anneals and pushes with PET-MAD proposed nothing that r²SCAN put 0.01 eV lower. r²SCAN then relaxed its atoms and its period. A real interface has many local structures, and this is only one.", "method": "Plane-wave PAW DFT in our DFT code, with waves that fade out about a cutoff of 510 eV and end at 561, the one k-point (¼, ¼, ¼) and 0.01 eV of Gaussian smearing. The meta-GGA r²SCAN and the screened hybrid HSE06 each relaxed all the atoms, at a fixed lattice. The learned potential PET-MAD, which knows no charge, relaxed 22 starts of the bare defect and 40 with the passivant, and proposed their forms. Rough neutral single points, and then the relaxed states' orbitals, suggested which charges could be stable with the Fermi level between about -1.6 and 2.7 eV on HSE06's scale below. No charge past ±4 was tried, nor past ±2 in a cell that differs from the clean one only by an O atom or an added H. r²SCAN relaxed the likeliest forms, and any that were built by rule, with the charge +1, 0 or −1 when bare and 0 with the passivant. In each charge that the passivated one held, it also relaxed any new form among the lowest two that another learned potential found from those forms and 32 or more distortions. For the passivated defect that search had two rounds, whose starts and forms are counted together, repeats included. The second had more and other distortions, and handed up to twice as many forms to r²SCAN. HSE06 relaxed the lowest of them, and further starts. Each charge's lowest state was then solved again with a free spin and a search for lower electronic states. A charge counts only if it stays at the defect, and its periodic images are removed by this study's own solution of Komsa and Pasquarello's model for layered dielectrics. The single points are only of the charges that HSE06 holds. So small a cell can't show a shallow level. A layer's band edges are calculated apart, in the same functional on a k-mesh, and lined up by the potential at its inner atoms. They are the bulk material's, and lack a thin layer's confinement, though a monolayer's are those of the lone sheet. A crystal's have r²SCAN's shift from spin–orbit coupling, which nothing else has, and a glass's lie in the tails of its bands. No energy has vibrations or temperature.", "known_errors": "Against 10 measured activation energies of H₂'s reaction with dangling bonds and of the H's loss, with zero-point terms, HSE06 was 0.35 eV off on average (16% of their size). That missed our marks, but beat predicting no change between like cases. The others' mean misses were: HISS 0.36 eV (17%), r²SCAN 0.39 eV (18%). At the Si and Ge of a channel, its barriers counted from H₂ in the gas were on average 0.33 eV too low (21%), and its energies to free an H atom 0.48 eV too high (18%). Some of the measured barriers count from H₂ dissolved in the oxide, which could move that first error by 0.1 eV (6%) either way. Those are all in Si, SiGe, SiC or SiO₂, and no other material's, passivant's or step's energy was checked. r²SCAN's anharmonic X–H stretches were on average 2.6% from 12 measured ones, some of them on free surfaces. That failed our check, as it did no better between like cases than predicting no change. Against 10 measured levels of dangling bonds at Si and SiC under SiO₂, HSE06 was 0.58 eV off on average (28% of the gap). That failed our check, as it did no better between like cases than predicting no change. On Si its +1/0 levels were on average 0.31 eV too low (28%), and its 0/−1 levels 0.13 eV too high (12%). On SiC those of a C adatom over a second-layer C, which may not be the measured centre, were 2.01 eV too high (62%). Against 46 measured levels of main-group defects in bulk crystals, placed in the middle of such stacks' channels, HSE06 gave a value for 43, and was 0.13 eV off on average (7% of the gap). That missed our marks, but beat predicting no change between like cases. Against 24 measured levels of transition metals placed likewise, HSE06 was 0.18 eV off on average (13% of the gap). That passed our check. Against 9 measured levels in insulators, which are less surely assigned, HSE06 gave a value for 7, and was 0.54 eV off on average (8% of the insulator's calculated gap), mostly too low. That missed our marks, but beat predicting no change between like cases. Against 36 measured valence offsets at insulators, HSE06 was 0.73 eV off on average (36% of their size), mostly too low. That missed our marks, but beat predicting no change between like cases. HSE06's isotropic hyperfine couplings were a median of 22% from 9 measured ones. That missed our marks, but beat predicting no change between like cases. This stack's HSE06 barrier for holes from Si into amorphous SiO₂, as a mean over its interfaces, is 0.90 eV (20%) under the median of 4 laboratories' measurements. This stack's HSE06 barrier for electrons from the valence edge of Si into amorphous SiO₂, as a mean over its interfaces, is 0.34 eV (8%) under the median of 2 laboratories' measurements. A 4×4 k-mesh moved r²SCAN's formation energies of seven defects by up to 0.03 eV (about 1%) in a stack on Si that is 12 Å wide, and a Si vacancy's by 0.18 eV (about 5%) in one of 11 Å. The search for forms had one round unless the method says two, and it can miss a lower one, above all in a glass. After one round, a harder search put some charge over 0.1 eV lower in r²SCAN in 18 of 70 random defects, by 0.55 eV on average (19% of those formation energies) and up to 1.3. After two, a third round did so in 8 of 50 others, by 0.47 eV on average (23% of those formation energies) and up to 1.0. A state with fewer than two unpaired electrons had our DFT code's light search for lower electronic states, and its standard one lowered none of 180 such states. In 139 defects, VASP's r²SCAN levels on the same structures differed by 0.02 eV on average (0.8% of the first layer's HSE06 gap). In 73 cases drawn at random, a wider search from another seed found a passivated form over 0.1 eV lower in r²SCAN for 21, by up to 3.44 eV (74% of its binding energy). In 69 cases, VASP's r²SCAN binding energy on the same structures differed by 0.03 eV on average (0.5%).", "notes": ["The stack was built round an H atom at this site, so a larger passivant may have less room than one that was there as the insulator grew.", "In each charge the search preferred forms in which the passivant stays as a cap on that atom. One with other bonds can be lower.", "The lone interstitial: In HSE06's charge −1 it brings the new bond Si164–F274.", "Bare: The defect may have further levels in its own layer's wider gap, since a charge whose orbital lies in the bands of Si can't be kept on it here.", "Bare: At a level outside the gap of Si, one of the two charges would in time give its carrier to those bands. It stays at the defect here, since this thin cell's gap is wider or its own atoms hold it.", "With the passivant: No other charge was run, as no form had an orbital at the defect that could take one in that range. This cell can't show a shallow level.", "With the passivant: The defect may have further levels in its own layer's wider gap, since a charge whose orbital lies in the bands of Si can't be kept on it here."], "conventions": "Edges, levels and orbitals count from each functional's own valence edge of Si, where that layer comes nearest to the bare defect, though a lone interstitial inside that layer counts from the edge at its own place. A built-in field makes that edge vary with depth, which moves any energy that changes the charge. A binding energy is what it takes to remove the passivant, and a reaction energy is negative where passivation gives energy off. An energy at an edge or at mid-gap has the Fermi level there in Si, and each defect in its lowest held charge. Atoms keep their numbers in the clean stack, added ones follow those, and z runs across the layers. Each near atom is at its periodic image nearest the defect, so a bond may cross the cell's edge. An IAO charge is an atom's charge in our DFT code's intrinsic atomic orbitals.", "band_edges_eV": {"HSE06": {"Si": {"valence": 0.0, "conduction": 1.13}, "amorphous SiO₂": {"valence": -3.59, "conduction": 3.88}}, "HISS": {"Si": {"valence": 0.0, "conduction": 1.41}, "amorphous SiO₂": {"valence": -4.09, "conduction": 4.45}}, "TASK": {"Si": {"valence": 0.0, "conduction": 1.0}, "amorphous SiO₂": {"valence": -3.35, "conduction": 5.15}}, "r²SCAN": {"Si": {"valence": 0.0, "conduction": 0.76}, "amorphous SiO₂": {"valence": -3.01, "conduction": 3.36}}, "G₀W₀ from HSE06, in the bulk crystal, on HSE06's scale, with no like correction to the defect's levels": {"known_error": "G₀W₀'s edges aren't shown to be better than the hybrids'. It has no vertex terms or vibrations, its gap of Si is 1.41 eV, or 26% over the 1.12 measured at room temperature, and a start from r²SCAN made seven crystals' gaps 6 to 15% narrower.", "Si": {"valence": -0.55, "conduction": 0.86}}}, "binding_energy_eV": {"against a free F atom": {"with both in charge 0": {"HSE06": 6.95, "HISS": 7.1, "r²SCAN": 7.11}, "at the valence edge": {"HSE06": 6.94, "HISS": 6.94, "r²SCAN": 7.11}, "at mid-gap": {"HSE06": 6.95, "HISS": 7.1, "r²SCAN": 7.11}, "at the conduction edge": {"HSE06": 6.95, "HISS": 7.1, "r²SCAN": 7.11}}, "against interstitial F, as found at one place 4.2 Å into the amorphous SiO₂": {"at the valence edge, where HSE06 gives that the charge −1": {"HSE06": 5.0, "r²SCAN": 4.53}, "at mid-gap, where HSE06 gives that the charge −1": {"HSE06": 4.45, "r²SCAN": 4.15}, "at the conduction edge, where HSE06 gives that the charge −1": {"HSE06": 3.89, "r²SCAN": 3.77}}}, "reaction_energy_at_mid-gap_eV": {"exchanging atoms with F₂ molecules": {"HSE06": -6.18, "HISS": -6.45, "r²SCAN": -6.26}, "from HF, giving off 1/2 H₂": {"HSE06": -3.27, "HISS": -3.41, "r²SCAN": -3.44}}, "effect on the gap of Si": {"bare, it has a deep level in the gap; with the passivant, it is neutral across the gap": ["HSE06", "HISS"], "bare, it is neutral across the gap; with the passivant, it is neutral across the gap": ["r²SCAN"]}, "lowest_held_charges_as_the_Fermi_level_rises_through_that_gap": {"bare": {"HSE06": ["+1", "0"], "HISS": ["+1", "0"], "TASK": ["0"], "r²SCAN": ["0"]}, "passivated": {"HSE06": ["0"], "HISS": ["0"], "r²SCAN": ["0"]}}, "charge_transition_levels_eV": {"bare": {"+1/0": {"HSE06": 0.01, "HISS": 0.15, "TASK": -0.33, "r²SCAN": -0.34}, "0/−1": {"HSE06": 1.96, "HISS": 2.35, "TASK": 2.0}}, "passivated": "No deep level was found."}, "agreement_of_the_functionals": {"spread_of_the_binding_energy_at_mid-gap": "0.16 eV, or 2% of HSE06's binding energy", "all_give_the_reaction_with_the_elements_one_sign": true, "all_give_one_effect_on_the_gap": false}, "bare_at_mid-gap_in_HSE06": [{"charge": "0", "net_spin_moment_mu_B": 1, "atoms": [{"atom": "Si150", "bonds_angstrom": {"O254": 1.61, "O210": 1.625, "O242": 1.639}, "bond_angles_degrees": [104.2, 109.5, 111.2], "iao_charge": 1.4, "iao_charge_in_the_clean_stack": 1.57}], "largest_move_of_a_host_atom_angstrom": {"within 5 Å": 0.02, "beyond": 0.02}, "hirshfeld_spins": {"Si150": 0.69}, "hyperfine_couplings_MHz": [{"atom": "Si150", "isotope": "Si-29", "isotropic": -1231.7, "principal_values": [-1351.6, -1171.8, -1171.5]}, {"atom": "O254", "isotope": "O-17", "isotropic": -100.5, "principal_values": [-117.0, -92.9, -91.7]}, {"atom": "O210", "isotope": "O-17", "isotropic": -94.9, "principal_values": [-108.9, -88.5, -87.4]}, {"atom": "O242", "isotope": "O-17", "isotropic": -49.3, "principal_values": [-71.9, -38.3, -37.7]}], "localised_orbitals": [{"eV": -0.82, "spin": "up", "filling": 1.0, "share_on_the_near_atoms": 0.74, "largest_shares": {"Si150": 0.48}}], "included_correction_for_periodic_images_eV": 0.0}], "passivated_in_HSE06": [{"charge": "0", "net_spin_moment_mu_B": 0, "atoms": [{"atom": "F274", "bonds_angstrom": {"Si150": 1.571}, "iao_charge": -0.53}, {"atom": "Si150", "bonds_angstrom": {"F274": 1.571, "O254": 1.591, "O210": 1.603, "O242": 1.614}, "bond_angles_degrees": [106.7, 107.0, 107.5, 110.8, 111.5, 113.3], "iao_charge": 1.9, "iao_charge_in_the_clean_stack": 1.57}], "new_bonds_angstrom": {"Si150–F274": 1.57}, "largest_move_of_a_host_atom_angstrom": {"within 5 Å": 0.06, "beyond": 0.04}, "included_correction_for_periodic_images_eV": 0.0, "near_atoms_angstrom": {"Si150": [0.67, -0.03, 0.4], "F274": [-0.67, 0.03, -0.4], "O254": [0.5, 0.85, 1.71], "O210": [1.83, 0.5, -0.58], "O242": [1.05, -1.56, 0.77], "O206": [-1.56, -1.8, 1.65], "O253": [1.08, -2.28, -1.73], "Si176": [1.77, -2.53, -0.31], "O230": [-0.48, 2.03, -2.64], "Si180": [-2.96, -1.13, 1.19], "O222": [-3.0, 0.43, 1.59], "O203": [0.91, -0.19, -3.32], "O231": [-3.17, -1.38, -0.4], "Si168": [1.04, 1.9, 2.8], "Si172": [3.35, 0.94, -0.86], "Si161": [0.15, 1.13, -3.83], "O270": [3.35, -2.22, -0.3], "O272": [2.64, 2.02, 2.67], "O200": [4.37, 0.14, 0.09]}}], "run_times": ["r²SCAN relaxation in our DFT code, 10 runs (272 to 274 atoms): 68 to 759 s each on 16 vCPUs (AMD EPYC, AMD EPYC 9755, Intel Xeon).", "search of the defect's forms with the learned potential PET-MAD, 5 runs (272 to 274 atoms): 237 to 491 s each on 16 vCPUs (AMD EPYC, Intel Xeon).", "r²SCAN single point with a search for lower states in our DFT code, 3 runs (272 to 273 atoms): 134 to 195 s each on 16 vCPUs (AMD EPYC).", "r²SCAN rough single points on the proposed forms in our DFT code, 8 runs (272 to 274 atoms): 35 to 228 s each on 16 vCPUs (AMD EPYC, Intel Xeon).", "HSE06 relaxation in our DFT code (273 atoms): 340 s on 16 vCPUs (AMD EPYC).", "HSE06 single point with a search for lower states in our DFT code, 4 runs (272 to 273 atoms): 35 to 104 s each on one H200.", "HSE06 relaxation in our DFT code, 4 runs (272 atoms): 20 to 33 s each on one H200.", "HISS single point with a search for lower states in our DFT code, 4 runs (272 to 273 atoms): 54 to 85 s each on one H200.", "TASK single point with a search for lower states in our DFT code, 4 runs (272 to 273 atoms): 125 to 1,519 s each on 16 vCPUs (AMD EPYC, Intel Xeon).", "r²SCAN relaxation in our DFT code, 13 runs (273 to 274 atoms): 11 to 17 s each on one H100.", "relaxations with a learned potential, and not DFT, 4 runs (273 to 274 atoms): 7 to 14 s each on one shared H100.", "r²SCAN single point with a search for lower states in our DFT code, 2 runs (273 to 274 atoms): 12 s each on one H100.", "HSE06 relaxation in our DFT code, 2 runs (273 to 274 atoms): 15 to 18 s each on one H100.", "HSE06 single point with a search for lower states in our DFT code, 2 runs (273 to 274 atoms): 37 s each on one H100.", "HISS single point with a search for lower states in our DFT code (273 atoms): 51 s on one H100."]}